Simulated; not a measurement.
{"formula": "Zr2SnC", "space_group": "P6_3/mmc", "property": "relaxed structure and ground state", "method": {"name": "vdW-DF-cx", "program": "VASP 6.6.1", "in_general": "The crystal is relaxed with density functional theory in VASP, a plane-wave PAW code, using vdW-DF-cx, a nonlocal van der Waals functional, with spin. DFT starts from a learned potential's guess (PET-MAD or PET-OMat) where that lies near the starting structure, and from the starting structure too where the guess goes far. A few collinear magnetic orders are tried wherever a moment survives, and the relaxation keeps the starting symmetry unless such an order lowers it. All this is at 0 K, for perfectly ordered crystals, without zero-point energy, spin–orbit coupling or a Hubbard U. VASP gives the energies, forces and stresses, and our own optimiser moves the atoms and the cell, with the stress corrected for the finite cutoff."}, "values": {"volume_Å3_per_atom": 17.68, "density_g_per_cm3": 7.35, "formation_energy_eV_per_atom": -0.9, "band_gap_eV": 0.0, "magnetic_order": "none"}, "structure": {"cell": {"a": 3.351, "c": 14.542}, "sites": [["Zr", "4f", "1/3", "2/3", 0.5857], ["Sn", "2c", "1/3", "2/3", 0.25], ["C", "2a", 0, 0, 0]], "relaxed_in": "vdW-DF-cx", "starting_structure": "a calculated one from the Materials Project", "before_relaxation": {"space_group": "P6_3/mmc", "cell": {"a": 3.377, "c": 14.655}, "sites": [["Zr", "4f", "1/3", "2/3", 0.5849], ["Sn", "2c", "1/3", "2/3", 0.25], ["C", "2a", 0, 0, 0]]}}, "notes_on_the_results": {"notes": ["Relaxed Zr₂SnC: space group P6_3/mmc, 8 atoms in the primitive cell, 17.68 Å³ per atom, 7.35 g/cm³", "Neighbours: Zr has 3 C at 2.30 Å, 3 Sn at 3.07 Å and 9 Zr (3 at 3.15 and 6 at 3.35 Å). Sn has 6 Zr at 3.07 Å and 6 Sn at 3.35 Å [anticuboctahedron]. C has 6 Zr at 2.30 Å [CZr₆ octahedron, angles 87 to 93°].", "Formation energy: −0.900 eV per atom, from hcp Zr (space group P6_3/mmc), white Sn (space group I4_1/amd; vdW-DF-cx puts this form 56 meV per atom lower than grey Sn) and graphite (space group P6_3/mmc).", "Magnetism: no moments. No lower state came from starting with parallel spins.", "Band gap (vdW-DF-cx): none, so it is a metal. The density of states at the Fermi level, averaged over about 0.1 eV, is 0.41 per eV per atom."]}, "run_times": {"this_calculation": ["VASP, vdW-DF-cx single point, 4 runs (8 atoms): from 48 s (300 k-points, light settings) to 73 s (300 k-points, spin-polarised, light settings) on 16 vCPUs (AMD EPYC), summing to 3.9 min.", "The learned potential PET-OMat, finite-difference Hessian to precondition DFT's relaxation, 2 runs (8 atoms): 9 to 10 s each on 4 vCPUs (AMD EPYC).", "VASP, vdW-DF-cx relaxation, 2 runs (8 atoms, 4 steps): 2.9 min (162 k-points) and 3.5 min (432 k-points) on 16 vCPUs.", "VASP, vdW-DF-cx single point with band energies (8 atoms, 432 k-points, bands at 96 k-points): 2.1 min on 16 vCPUs (AMD EPYC).", "Together these used 3.3 vCPU-hours."]}}